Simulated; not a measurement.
{"material": "amorphous Ti₅₇Ta₂₃Pb₁₂Si₈ oxide", "family": "optical oxide films and glasses", "design": {"base": "Ti", "second": "Pb", "second_percent": 12, "third": "Si", "third_percent": 8, "fourth": "Ta", "fourth_percent": 23}, "nominal_atomic_percent": {"O": 66.61, "Pb": 4.01, "Si": 2.67, "Ta": 7.68, "Ti": 19.03}, "method": "One cell of this glass, which learned potentials quenched from the melt and DFT then relaxed. One cell's values scatter about the glass's. Springs kept the hot anions from pairing. So fast a quench leaves more disorder than a real glass has, and the composition may really crystallise or unmix. VASP then calculated the cells in r²SCAN+rVV10 at one k-point, without spin. A cell counts as relaxed if no force is over 0.15 eV/Å. A learned potential proposes how the ions follow a strain or a field, and directions in which it slides are pinned. That can leave one cell's modulus a fifth too high. The moduli are Voigt's averages, an upper bound. Neighbours are counted within 1.32 times the cation's usual distance to its three nearest anions, and their means are over the cations. The mean bond length averages each kind of bond's median. The formation energy is from the elements' crystals and molecules, whose runs had their own cutoff and k-meshes, with no correction. The electrons' responses are plain r²SCAN's. The spectrum is of independent electrons on a finer mesh, with the empty bands raised by HSE06's shift. Tauc's line is fitted where α is 30,000 to 200,000 per cm, and no gap is given where it ends well below the cells' lowest transitions. The index is at 633 nm, from ε∞ in a finite field, with that spectrum's dispersion.", "check_against_measurements": {"summary": "Against measurements on dense films and bulk glasses of oxides and oxynitrides, this method's mean error, and its root-mean-square error in a change, were: density 1% low and 5% (45 cases); Young's modulus 18% low and 21% (29 cases); index 1% high and 3% (34 cases); dielectric constant κ 3% low and 37% (76 cases); Tauc gap 13% low and 23% (31 cases, and 1 with no value). Over amorphous materials of all sorts, they were 1% high and 2% for 50 bond lengths, and 1% high and 13% for 53 coordination numbers. No formation energy or thermal conductivity was compared.", "properties": {"density": {"bar": "met", "least_change_taken_as_resolved": "12%"}, "Young's modulus": {"bar": "missed, with an error in a change of 21% (23% among films), against a bar of 11% and 64% for predicting no change", "least_change_taken_as_resolved": "26%"}, "refractive index": {"bar": "missed, with an error in a change of 4.1% among films, against a bar of 3.5% and 19% for predicting no change", "least_change_taken_as_resolved": "7%"}, "dielectric constant κ": {"bar": "missed, with an error in a change of 37% (45% among films), against a bar of 15% and 90% for predicting no change", "least_change_taken_as_resolved": "57%"}, "Tauc gap": {"bar": "missed, with an error in a change of 23%, against a bar of 9% and 39% for predicting no change", "least_change_taken_as_resolved": "26%"}, "mean bond length": {"bar": "missed, with an error in a change of 2.7% among films, against a bar of 2% and 22% for predicting no change", "least_change_taken_as_resolved": "4%"}, "mean coordination number": {"bar": "missed, with an error in a change of 13% (15% among films), against a bar of 10% and 69% for predicting no change", "least_change_taken_as_resolved": "17%"}}}, "atoms_in_the_cell": {"O": 68, "Pb": 4, "Si": 3, "Ta": 8, "Ti": 19}, "density_g_per_cm3": 5.475, "youngs_modulus_gpa": 85.39, "mean_coordination": 5.618, "mean_bond_length_angstrom": 2.012, "formation_energy_ev_per_atom": -3.048, "static_dielectric_constant": 25.298, "refractive_index": 2.249, "tauc_gap_ev": 3.771, "bulk_modulus_gpa": 81.205, "shear_modulus_gpa": 32.229, "electronic_dielectric_constant": 4.783, "hse06_gap_between_levels_at_gamma_ev": 3.684, "failures": [], "structure_from_the_learned_potential": {"cubic_cell_side_angstrom": 10.99, "positions_angstrom": {"O": [[8.905, 6.21, 0.812], [6.799, 8.887, 4.156], [10.748, 2.997, 0.085], [1.511, 0.93, 1.665], [9.595, 0.782, 0.934], [8.974, 7.826, 7.854], [2.332, 6.72, 1.509], [3.337, 5.158, 3.574], [5.104, 9.756, 10.203], [7.07, 2.268, 7.227], [2.845, 9.799, 7.832], [7.03, 7.787, 1.664], [0.021, 3.535, 5.138], [0.153, 10.714, 7.038], [5.366, 2.621, 4.231], [8.298, 9.858, 6.078], [10.189, 1.303, 9.423], [4.411, 1.841, 0.312], [4.428, 3.962, 9.556], [1.753, 0.766, 9.222], [6.929, 7.253, 10.006], [10.216, 9.576, 9.467], [4.669, 8.549, 5.741], [2.158, 7.81, 6.19], [6.933, 7.223, 6.109], [10.171, 1.839, 3.377], [8.507, 10.881, 8.242], [6.553, 4.841, 2.151], [1.802, 8.385, 10.007], [6.012, 5.663, 8.16], [5.12, 6.145, 0.267], [4.663, 3.537, 6.864], [4.238, 5.924, 6.147], [2.184, 10.726, 5.372], [4.064, 9.715, 3.387], [10.904, 4.27, 8.647], [2.36, 4.336, 5.793], [7.275, 2.062, 2.333], [7.359, 0.825, 10.653], [9.292, 1.582, 5.828], [3.537, 1.276, 6.732], [5.924, 4.927, 4.613], [0.787, 3.665, 2.347], [9.458, 8.042, 3.099], [6.105, 0.142, 6.304], [10.562, 6.715, 9.812], [2.332, 5.337, 8.173], [6.096, 10.563, 1.69], [10.819, 8.346, 0.594], [8.569, 10.641, 3.243], [2.166, 3.142, 10.376], [8.465, 9.659, 0.475], [8.424, 3.59, 4.335], [4.427, 8.23, 1.105], [0.435, 8.116, 8.061], [7.244, 4.258, 10.539], [10.244, 8.529, 5.517], [4.007, 7.263, 8.905], [1.621, 8.413, 3.825], [0.667, 5.985, 3.965], [4.918, 7.133, 3.321], [2.841, 2.798, 4.058], [8.512, 5.474, 8.058], [1.18, 2.419, 7.486], [6.337, 8.733, 7.985], [5.228, 1.137, 8.884], [3.69, 4.239, 1.158], [0.126, 5.921, 6.533]], "Pb": [[8.474, 3.335, 8.938], [2.062, 9.085, 1.369], [0.762, 5.095, 0.226], [3.799, 1.238, 2.763]], "Si": [[0.166, 8.268, 9.875], [3.714, 3.265, 10.843], [9.707, 2.654, 4.692]], "Ta": [[1.489, 4.274, 3.98], [9.022, 8.054, 1.309], [3.961, 6.075, 1.904], [1.906, 0.527, 7.343], [0.009, 1.93, 1.663], [2.993, 9.188, 4.872], [7.039, 5.722, 0.538], [4.277, 5.071, 8.001]], "Ti": [[7.941, 0.761, 6.73], [7.265, 7.017, 8.04], [5.164, 7.924, 10.23], [2.427, 8.147, 8.159], [9.107, 0.014, 10.113], [4.206, 3.962, 4.967], [8.612, 9.22, 4.294], [5.234, 1.655, 7.201], [7.801, 0.46, 1.732], [5.495, 6.646, 5.086], [9.91, 9.473, 7.381], [0.626, 7.376, 5.16], [5.659, 8.861, 2.433], [1.099, 4.37, 7.143], [10.119, 6.296, 8.077], [6.312, 9.198, 6.284], [6.83, 3.528, 3.457], [0.73, 2.329, 9.4], [5.552, 0.488, 10.535]]}}, "structure_relaxed_by_dft": {"cubic_cell_side_angstrom": 10.974, "positions_angstrom": {"O": [[8.908, 6.209, 0.773], [6.789, 8.881, 4.157], [10.74, 2.976, 0.083], [1.511, 0.885, 1.671], [9.562, 0.777, 0.93], [8.962, 7.831, 7.863], [2.311, 6.696, 1.493], [3.313, 5.176, 3.595], [5.059, 9.737, 10.205], [7.066, 2.29, 7.179], [2.844, 9.759, 7.703], [7.025, 7.771, 1.661], [0.028, 3.525, 5.135], [0.147, 10.699, 7.003], [5.388, 2.586, 4.328], [8.289, 9.849, 6.071], [10.19, 1.289, 9.407], [4.419, 1.833, 0.308], [4.415, 3.977, 9.559], [1.773, 0.742, 9.172], [6.904, 7.251, 9.996], [10.215, 9.581, 9.434], [4.661, 8.55, 5.746], [2.137, 7.763, 6.151], [6.932, 7.226, 6.105], [10.119, 1.848, 3.356], [8.476, 10.874, 8.232], [6.593, 4.806, 2.169], [1.832, 8.405, 9.963], [6.018, 5.646, 8.136], [5.118, 6.129, 0.281], [4.632, 3.547, 6.878], [4.22, 5.919, 6.145], [2.145, 10.776, 5.302], [4.042, 9.677, 3.406], [10.897, 4.265, 8.645], [2.349, 4.336, 5.8], [7.239, 2.042, 2.375], [7.331, 0.823, 10.65], [9.306, 1.567, 5.831], [3.549, 1.271, 6.686], [5.891, 4.917, 4.609], [0.816, 3.624, 2.348], [9.442, 7.999, 3.097], [6.105, 0.156, 6.272], [10.583, 6.721, 9.789], [2.307, 5.368, 8.172], [6.093, 10.525, 1.711], [10.813, 8.36, 0.582], [8.566, 10.595, 3.223], [2.172, 3.113, 10.368], [8.435, 9.635, 0.437], [8.404, 3.592, 4.387], [4.418, 8.205, 1.132], [0.443, 8.112, 8.033], [7.215, 4.248, 10.512], [10.207, 8.504, 5.515], [4.009, 7.224, 8.881], [1.604, 8.431, 3.827], [0.65, 5.973, 3.924], [4.922, 7.114, 3.33], [2.869, 2.806, 4.061], [8.505, 5.484, 8.055], [1.18, 2.411, 7.454], [6.339, 8.737, 7.978], [5.24, 1.143, 8.842], [3.71, 4.223, 1.188], [0.111, 5.91, 6.518]], "Pb": [[8.462, 3.334, 8.912], [2.061, 9.085, 1.389], [0.742, 5.09, 0.208], [3.839, 1.213, 2.794]], "Si": [[0.191, 8.282, 9.85], [3.717, 3.261, 10.846], [9.695, 2.647, 4.693]], "Ta": [[1.494, 4.267, 3.977], [9.006, 8.044, 1.3], [3.946, 6.07, 1.913], [1.901, 0.546, 7.282], [0.017, 1.909, 1.661], [2.964, 9.199, 4.915], [7.033, 5.701, 0.558], [4.259, 5.103, 8.023]], "Ti": [[7.93, 0.765, 6.706], [7.249, 7.012, 8.035], [5.152, 7.906, 10.239], [2.429, 8.114, 8.118], [9.078, 0.008, 10.091], [4.189, 3.952, 4.995], [8.615, 9.191, 4.293], [5.238, 1.678, 7.15], [7.787, 0.468, 1.735], [5.484, 6.641, 5.095], [9.883, 9.472, 7.363], [0.608, 7.361, 5.107], [5.651, 8.852, 2.46], [1.086, 4.371, 7.143], [10.109, 6.311, 8.06], [6.306, 9.203, 6.274], [6.816, 3.51, 3.508], [0.744, 2.3, 9.388], [5.528, 0.488, 10.488]]}}, "run_times": ["melt and quench on the learned potential PET-MAD-S 1.6 (with VASP's single points, to correct its pressure), 6 runs (99 to 102 atoms): 5,918 to 7,634 s each on 4 vCPUs (AMD EPYC).", "r²SCAN+rVV10 relaxation in VASP, 6 runs (99 to 102 atoms): 452 to 2,111 s each on 16 vCPUs (AMD EPYC, Intel Xeon).", "r²SCAN response to a field in VASP, 4 runs (99 to 102 atoms): 1,191 to 3,037 s each on 16 vCPUs (AMD EPYC, Intel Xeon).", "r²SCAN response to a field in VASP (again, by damped steps, as the Born charges had missed their sum rule), 2 runs (102 atoms): 2,224 to 5,489 s each on 16 vCPUs (AMD EPYC, Intel Xeon).", "r²SCAN+rVV10 force constants in VASP, 4 runs (99 to 102 atoms): 620 to 1,097 s each on 16 vCPUs (AMD EPYC, Intel Xeon).", "r²SCAN+rVV10 elastic constants in VASP, 6 runs (99 to 102 atoms): 1,059 to 3,491 s each on 16 vCPUs (AMD EPYC, Intel Xeon).", "HSE06 levels in VASP, 4 runs (99 to 102 atoms): 247 to 363 s each on 16 vCPUs (AMD EPYC, Intel Xeon).", "r²SCAN optical spectrum in VASP, 4 runs (99 to 102 atoms): 659 to 846 s each on 16 vCPUs (AMD EPYC, Intel Xeon)."]}